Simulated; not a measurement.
{"formula": "LaScGe2O7", "space_group": "C2", "property": "spontaneous polarisation and its reversal", "method": {"name": "r²SCAN, by the Berry phase along a path from a relaxed non-polar structure, at 0 K", "program": "The DFT code, with our own scripts for that structure, the path, the branch and the barrier", "known_error": "No measurement tests this route's polarisation, but those of 22 ferroelectric phases were typically 28% from the measured ones in our tests."}, "notes": ["The polarisation by this route is the change from the reference, a non-polar structure halfway to the reversed crystal, on the one branch that the Berry phase follows over 7 points of a path from there to the crystal, which are interpolated and not relaxed. It is the charge that this route carries, and one that moves other atoms, or turns whole molecules, can give another size or the opposite sign.", "The reference was relaxed with its symmetry held, and is given with its own axes, origin and order of sites.", "The shifts of the crystal's sites run from the reference to the crystal, and are measured from the mean of the O atoms.", "The reference is the top of the path. Another route could be easier.", "The search went on to far references, which take a large shear, or a shift of over 1.2 Å for some atom or 0.56 Å as a root mean square.", "References were sought only in the crystal's primitive cell. An antipolar order that needs a larger cell wasn't tried, and could lie far lower, even below the crystal.", "The remaining notes are on the crystal's structure and ground state.", "The gap in r²SCAN is typically 20 to 30% too narrow, by our tests."], "caution": "Some of these results are doubtful; see the notes after them.", "values": {"spontaneous_polarisation_μC_per_cm2": null, "switching_barrier_upper_bound_meV_per_atom": 410, "polar_well_depth_upper_bound_meV_per_atom": null, "ideal_switching_field_upper_bound_MV_per_cm": 136, "polarisation_by_this_route_μC_per_cm2": 130, "its_components_along_the_axes_μC_per_cm2": {"b": -130}, "quanta_between_branches_μC_per_cm2": {"b": 94.6}, "shifts_along_the_polarisation_Å": {"La": 1.18, "Sc": 0.32, "Ge": 0.92, "O1": -0.67, "O2": 0.41, "O3": -0.1, "O4": 0.02}, "reference_band_gap_eV": 1.93, "reference_energy_above_the_crystal_meV_per_atom": 410, "reference_structure": {"space_group": "C2/m", "cell": {"a": 7.322, "b": 6.791, "c": 5.194, "beta": 94.91}, "sites": [["La", "2a", 0, 0, 0], ["Sc", "2b", 0, 0.5, 0], ["Ge", "4f", 0.25, 0.25, 0.5], ["O", "2c", 0, 0, 0.5], ["O", "4i", 0.3302, 0, 0.3453], ["O", "8j", 0.1589, 0.3008, 0.1886]]}}, "structure": {"cell": {"a": 7.082, "b": 8.912, "c": 4.857, "beta": 100.08}, "sites": [["La", "2a", 0, 0, 0], ["Sc", "2a", 0, 0.5963, 0], ["Ge", "4c", 0.2228, 0.2788, 0.4229], ["O", "2b", 0, 0.2075, 0.5], ["O", "4c", 0.115, 0.7853, 0.2654], ["O", "4c", 0.1969, 0.4443, 0.228], ["O", "4c", 0.2242, 0.6298, 0.7859]], "relaxed_in": "r²SCAN", "starting_structure": "a calculated one from the Alexandria database"}, "ground_state": {"method": "r²SCAN", "program": "dft", "energy_above_hull_meV_per_atom": 10, "magnetic_order": "none"}, "notes_on_the_results": {"notes": ["The polarisation is given as this route's and not as the crystal's, since a path with a barrier of over 300 meV per atom doesn't show that a field could reverse the crystal.", "The ideal field comes from the path's steepest slope of the energy against the polarisation, with the whole crystal turning over at once. That is 3.7 times the path's mean slope, against 1.5 in a simple double well. Much of it may therefore arise because the points between the ends aren't relaxed. Real crystals switch at far lower fields, by moving the walls between domains, if they don't break down first.", "The path has a gap at every point that was calculated.", "The reference lies so high that it says little of how firmly the crystal is polar, and no depth is given for the polar well.", "A far one, in space group F222, lies 1264 meV per atom above the crystal. It gives no polarisation, since it has no gap, or one under 0.15 eV, in r²SCAN (whose gaps are usually too narrow)."]}, "run_times": {"this_property": ["r²SCAN relaxation, 4 runs (11 atoms, 75 k-points): from 5 s (2 steps) to 26 s (19 steps) on 4 vCPUs (AMD EPYC), summing to 59 s.", "r²SCAN relaxation, 5 runs (11 atoms): from 5 s (5×5×5 k-mesh, 3 steps) to 16 s (288 k-points, 7 steps) on 16 vCPUs, summing to 43 s.", "r²SCAN single point (11 atoms, 288 k-points): 9 s on 4 vCPUs (AMD EPYC).", "r²SCAN single point with band energies, 4 runs (11 atoms): from 3 s (75 k-points, bands at 149 k-points) to 13 s (5×5×5 k-mesh, bands at 640 k-points) on 16 vCPUs (AMD EPYC), summing to 30 s.", "r²SCAN single point with band energies, 4 runs (11 atoms): from 4 s (75 k-points, bands at 5 k-points) to 12 s (5×5×5 k-mesh, bands at 40 k-points) on 4 vCPUs (AMD EPYC), summing to 35 s.", "r²SCAN single point with Berry-phase polarisation, 7 runs (11 atoms, 7×7×7 k-mesh): 12 to 17 s each on 4 vCPUs (AMD EPYC), summing to 1.7 min.", "The learned potential PET-OMat, screening of polarisation-switching paths (11 atoms, 2 paths): 13 s on 4 vCPUs (AMD EPYC).", "Together these used 34 vCPU-minutes."]}}